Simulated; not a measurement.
{"formula": "SrZrSiO5", "space_group": "C2/c", "property": "dielectric response", "method": {"name": "r²SCAN perturbation theory, at 0 K", "program": "dft"}, "notes": ["The indices and the reflectance, at normal incidence, hold well below the gap and above the vibrations, and the polarisability is by Clausius and Mossotti's relation. A single permittivity is a mean over directions, and the single index and the reflectance follow from the mean electronic permittivity. The principal indices are listed lowest first, and the birefringence is their spread.", "Tensors have x along a and y in the plane of a and b, and a Born tensor is that of the atom at its site's listed position, with a row for each direction of the field. An element's sites are numbered in the structure's order.", "The listed frequencies are harmonic, at Γ and transverse, with each degenerate set given once. Stability away from Γ wasn't calculated.", "The remaining notes are on the crystal's structure and ground state.", "The gap in r²SCAN is typically 20 to 30% too narrow, by our tests."], "caution": "Some of these results are doubtful; see the notes after them.", "structure": {"cell": {"a": 6.883, "b": 9.187, "c": 7.451, "beta": 113.41}, "sites": [["Sr", "4e", 0, 0.3348, 0.25], ["Zr", "4a", 0, 0, 0], ["Si", "4e", 0, 0.683, 0.25], ["O", "4e", 0, 0.078, 0.25], ["O", "8f", 0.0968, 0.2138, 0.6245], ["O", "8f", 0.1792, 0.4264, 0.9017]], "relaxed_in": "r²SCAN", "starting_structure": "a calculated one from the Alexandria database"}, "values": {"static_permittivity": null, "electronic_permittivity": 3.43, "ionic_permittivity": null, "refractive_index": 1.85, "principal_refractive_indices": [1.808, 1.846, 1.903], "birefringence": 0.095, "reflectance_below_the_gap": 0.089, "electronic_polarisability_Å3_per_formula_unit": 11.6, "static_permittivity_tensor": null, "electronic_permittivity_tensor": [[3.29, 0, -0.09], [0, 3.41, 0], [-0.09, 0, 3.6]], "born_charges_e": [{"site": "Sr", "mean": 2.49, "tensor": [[2.45, 0, 0.11], [0, 2.81, 0], [0.13, 0, 2.2]]}, {"site": "Zr", "mean": 5.48, "tensor": [[5.02, 0.08, -0.75], [0.32, 4.85, 0.22], [-0.34, 0.85, 6.59]]}, {"site": "Si", "mean": 3.49, "tensor": [[3.27, 0, 0.53], [0, 3.85, 0], [-0.16, 0, 3.33]]}, {"site": "O1", "mean": -2.81, "tensor": [[-1.8, 0, 1.45], [0, -2.09, 0], [1.37, 0, -4.53]]}, {"site": "O2", "mean": -2.13, "tensor": [[-1.85, 0.3, 0.17], [0.22, -2.62, -0.7], [0.21, -0.69, -1.93]]}, {"site": "O3", "mean": -2.2, "tensor": [[-2.62, -0.62, -0.84], [-0.66, -2.1, -0.37], [-0.7, -0.4, -1.87]]}], "infrared_active_frequencies_cm-1": [24, 124, 134, 151, 190, 211, 215, 240, 254, 268, 279, 306, 307, 383, 425, 481, 509, 523, 524, 542, 826, 841, 849, 869], "permittivity_that_each_adds": null, "other_optical_frequencies_cm-1": [40, 102, 153, 155, 200, 247, 268, 300, 302, 326, 370, 415, 485, 529, 543, 554, 759, 844, 859, 885, 957], "highest_polar_longitudinal_frequency_cm-1": 978}, "ground_state": {"method": "r²SCAN", "program": "dft", "energy_above_hull_meV_per_atom": 18, "magnetic_order": "none"}, "notes_on_the_results": {"notes": ["The static permittivity is too unsure to count as a result. It rests on a polar vibration so soft, at 24 cm⁻¹, that a small error in the forces would change it by more than a fifth. As calculated, the static permittivity would be 10.6 along b, and from 16.6 to 75.0 in the plane of a and c, with a mean of 34.0. The polar vibrations' mean frequency, weighted by what each adds and taken over inverse squares, is only roughly 29 cm⁻¹.", "The lowest optical vibration's kinetic energy is 63% Sr, 20% Zr and 14% O, and the highest one's 71% O and 29% Si.", "The structure's symmetry forbids piezoelectricity."], "on_the_method": {"known_error": "In our tests against measurements, in r²SCAN, electronic permittivities under 5, in transition metals' compounds, were typically 10% off (4 crystals)."}}, "run_times": {"this_property": ["r²SCAN DFPT Γ-point phonons, permittivity and Born charges with their ground state (16 atoms, 45 k-points, further k-points of its own for the field's response): 33 s on 16 vCPUs (AMD EPYC)."]}}